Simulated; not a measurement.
{"formula": "Re3S4Br", "space_group": "P2_1/c", "property": "surface energy and band edges", "of": {"face": "(0 0 1)", "termination": "S, with ReS2 at 1.05 Å beneath it as cut"}, "method": {"name": "r²SCAN on a slab, with HSE06 for the band edges that are marked so", "program": "dft", "known_error": "In our tests on ten faces, ionisation energies were on average 0.4 eV off in HSE06 and 0.8 in r²SCAN, and up to 1.1 and 1.7 too low (MgO), and seven faces' affinities 0.3 and 0.4 eV off on average, and up to 0.9 and 1.2; the surface energy is untested."}, "notes": ["The band edges are the crystal's own, and leave out the face's states in the gap.", "The cut isn't flat, but goes round some atoms.", "The cut breaks 2.7 Re–Br (2.62 Å) bonds per nm², for the two new faces together.", "The slab is bare and stoichiometric. A learned potential (PET-OMat) chose its cut and starting positions, from which r²SCAN relaxed it, with its middle held. A reconstruction may have been missed.", "The values leave out spin–orbit coupling.", "The remaining notes are on the crystal's structure and ground state.", "The gap in r²SCAN is typically 20 to 30% too narrow, by our tests."], "structure": {"cell": {"a": 6.411, "b": 11.577, "c": 11.274, "beta": 113.61}, "sites": [["Re", "4e", 0.0328, 0.064, 0.1555], ["Re", "4e", 0.0346, 0.1445, 0.9425], ["Re", "4e", 0.3065, 0.5225, 0.5617], ["S", "4e", 0.2234, 0.7121, 0.4685], ["S", "4e", 0.2745, 0.0582, 0.8479], ["S", "4e", 0.2838, 0.5948, 0.7542], ["S", "4e", 0.347, 0.1694, 0.1489], ["Br", "4e", 0.0975, 0.1416, 0.3859]], "relaxed_in": "r²SCAN", "starting_structure": "a calculated one from the Materials Project", "slab": {"atoms": 64, "thickness_A": 20.7, "surface_cell": {"a": 6.41, "b": 11.58, "gamma": 90.0}}}, "values": {"surface_energy_J_per_m2": 0.26, "ionisation_energy_eV": 6.13, "electron_affinity_eV": 4.22, "ionisation_energy_hse06_eV": 6.49, "electron_affinity_hse06_eV": 3.99, "gap_at_face_eV": 1.44, "empty_surface_states_below_conduction_bottom_eV": 0.47, "tensile_surface_stress_averaged_over_directions_N_per_m": 0.1, "outer_atoms_move_out_from_slab_middle_A": {"S": 0.01}}, "ground_state": {"method": "r²SCAN", "program": "dft", "energy_above_hull_meV_per_atom": 0, "magnetic_order": "none"}, "notes_on_the_results": {"notes": ["Another cut of this face gives 0.27 J/m²."]}, "run_times": {"this_property": ["The learned potential PET-OMat, first guess at the structure, which DFT may not use (32 atoms): 9 s on 4 vCPUs (AMD EPYC).", "The learned potential PET-OMat, screening and relaxations of candidate slabs, 4 runs: from 2.0 min (at most 128 atoms, 1 face) to 11 min (at most 200 atoms, 1 face) on 16 vCPUs (AMD EPYC), summing to 25 min.", "r²SCAN relaxation in a fixed cell, 10 runs (cell with vacuum): from 14 s (32 atoms, 6 k-points, 5 steps) to 2.4 min (96 atoms, 8 k-points, 5 steps) on 16 vCPUs, summing to 9.9 min.", "r²SCAN single point, 15 runs: from 14 s (32 atoms, 32 k-points) to 2.2 min (96 atoms, 10 k-points, cell with vacuum) on 16 vCPUs (Intel Xeon), summing to 12 min.", "r²SCAN single point, 4 runs (32 atoms, cell with vacuum): from 38 s (4 k-points) to 1.7 min (8 k-points) on 4 vCPUs (Intel Xeon), summing to 4.3 min.", "r²SCAN single point with band energies, 5 runs (cell with vacuum): from 76 s (64 atoms, 8 k-points, bands at 14 k-points) to 3.5 min (96 atoms, 10 k-points, bands at 17 k-points) on 16 vCPUs (Intel Xeon), summing to 12 min.", "r²SCAN single point with band energies, 2 runs (32 atoms, 12 k-points, bands at 1 k-point): 24 s each on 4 vCPUs (Intel Xeon).", "HSE06 single point with band energies (32 atoms, 12 k-points, bands at 2 k-points): 56 s on 32 vCPUs (Intel Xeon).", "HSE06 single point, 5 runs (cell with vacuum): from 42 s (32 atoms, 4 k-points) to 8.7 min (64 atoms, 6 k-points) on 16 vCPUs (Intel Xeon), summing to 20 min.", "Together these used 22 vCPU-hours.", "These runs were for 5 cuts of its faces together."]}}